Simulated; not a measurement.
{"formula": "Ag3InAl2Se6", "space_group": "I-4", "property": "Seebeck coefficient against doping and temperature", "of": {"carriers": "holes"}, "method": {"name": "Boltzmann equation at a constant relaxation time, on HSE06's bands with spin–orbit coupling, as our own script fitted them to its levels and r²SCAN's", "program": "The DFT code and BoltzTraP2 26.3.1", "known_error": "In our only tests with gaps over 1 eV in r²SCAN, on three oxides and TiCoSb, whose gaps reach 2.2 eV, it fell short of all 14 measured coefficients, typically by a third. Our checks add no k-points between the lines that a note describes, so a value can occasionally be off by several times what they show, above all where many bands cross near an edge, as in a supercell."}, "notes": ["Each mass is that of one parabolic band with as many holes and the same conductivity or Seebeck coefficient.", "The values without an axis are for grains of all orientations side by side.", "While one sign of carrier conducts, the coefficient depends on how the relaxation time changes with energy, and not on its length. The second set of values has scattering in proportion to the density of states, which in doped crystals missed measurements by more, nearly always falling short, and sometimes had the wrong sign.", "The highest power factor is sought among the dopings of 10¹⁷ to 10²¹ per cm³ that give the coefficient the carriers' own sign, and leave the Fermi level within 0.5 eV of the gap.", "Doping only moves the Fermi level in the static crystal's bands, which is crude at 10²¹ per cm³. Phonon drag and polarons are left out, and whether the crystal can be so doped or so heated isn't calculated.", "The remaining notes are on the crystal's structure and ground state.", "r²SCAN+rVV10 puts Cu's and Ag's filled d levels too high, so such a compound's gap is typically 0.6 to 1.1 eV too narrow, and can close."], "structure": {"cell": {"a": 6.024, "c": 33.53}, "sites": [["Ag", "2a", 0, 0, 0], ["Ag", "2c", 0, 0.5, 0.25], ["Ag", "4e", 0, 0, 0.3365], ["Ag", "4f", 0, 0.5, 0.5792], ["In", "4e", 0, 0, 0.166], ["Al", "2b", 0, 0, 0.5], ["Al", "2d", 0, 0.5, 0.75], ["Al", "4f", 0, 0.5, 0.0804], ["Se", "8g", 0.2134, 0.2517, 0.4601], ["Se", "8g", 0.2269, 0.2609, 0.12], ["Se", "8g", 0.2319, 0.2677, 0.7902]], "relaxed_in": "r²SCAN+rVV10", "starting_structure": "a guess, made by putting other elements into another crystal's structure, and relaxing or resizing it with learned potentials"}, "values": {"net_doping_per_cm3": [1e+18, 1e+19, 1e+20, 1e+21], "seebeck_coefficient_microvolt_per_K": {"300 K": [505, 313, 156, 66], "600 K": [647, 450, 262, 112], "900 K": [717, 519, 324, 148]}, "seebeck_coefficient_with_scattering_by_density_of_states_microvolt_per_K": {"300 K": [404, 212, 61, -3], "600 K": [533, 336, 151, 22], "900 K": [612, 414, 221, 61]}, "seebeck_coefficient_by_axis_microvolt_per_K": {"a": {"300 K": [529, 336, 169, 69], "600 K": [660, 463, 273, 116], "900 K": [725, 527, 332, 152]}, "c": {"300 K": [472, 282, 132, null], "600 K": [619, 423, null, null], "900 K": [null, null, null, null]}}, "conductivity_over_relaxation_time_1e18_per_ohm_m_s": {"300 K": [0.033, 0.32, 2.7, 15], "600 K": [0.02, 0.2, 1.9, 13], "900 K": [0.014, 0.14, 1.3, null]}, "conductivity_over_relaxation_time_by_axis_1e18_per_ohm_m_s": {"a": {"300 K": [0.028, 0.28, 2.7, 17], "600 K": [0.02, 0.2, 1.9, 14], "900 K": [0.015, 0.15, 1.4, 12]}, "c": {"300 K": [0.042, 0.4, 2.8, null], "600 K": [0.02, 0.2, null, null], "900 K": [null, null, null, null]}}, "undoped_seebeck_coefficient_microvolt_per_K": {"900 K": -822}, "undoped_seebeck_coefficient_with_scattering_by_density_of_states_microvolt_per_K": {"900 K": -962}, "undoped_seebeck_coefficient_by_axis_microvolt_per_K": {"a": {"900 K": -812}, "c": {"900 K": -841}}, "undoped_conductivity_over_relaxation_time_1e18_per_ohm_m_s": {"900 K": 0.00011}, "undoped_conductivity_over_relaxation_time_by_axis_1e18_per_ohm_m_s": {"a": {"900 K": 0.00011}, "c": {"900 K": 0.00011}}, "undoped_carriers_of_each_sign_per_cm3": {"900 K": 690000000000000.0}, "fermi_level_below_the_valence_band_top_eV": {"300 K": [-0.08, -0.02, 0.06, 0.18], "600 K": [-0.25, -0.13, 0.0, 0.15], "900 K": [-0.45, -0.27, -0.09, 0.11]}, "conductivity_mass_in_electron_masses": {"300 K": [0.86, 0.88, 1.0, 1.8], "600 K": [1.4, 1.4, 1.5, 2.2], "900 K": [2.0, 2.0, 2.1, null]}, "seebeck_mass_in_electron_masses": {"300 K": [1.1, 1.1, 1.4, 2.3], "600 K": [1.6, 1.7, 1.7, 2.1], "900 K": [1.9, 1.9, 1.9, 2.0]}, "highest_power_factor_over_relaxation_time_1e10_W_per_m_K2_s": {"300 K": null, "600 K": 18, "900 K": null}, "doping_at_that_power_factor_per_cm3": {"300 K": null, "600 K": 5e+20, "900 K": null}, "seebeck_coefficient_at_that_power_factor_microvolt_per_K": {"300 K": null, "600 K": 155, "900 K": null}, "with_a_coefficient_of_at_least_100_microvolt_per_K": {"highest_power_factor_over_relaxation_time_1e10_W_per_m_K2_s": {"300 K": 7.3}, "doping_at_that_power_factor_per_cm3": {"300 K": 3e+20}, "seebeck_coefficient_at_that_power_factor_microvolt_per_K": {"300 K": 101}}, "gap_of_these_bands_eV": 1.75}, "ground_state": {"method": "r²SCAN+rVV10", "program": "dft", "energy_above_hull_meV_per_atom": 1, "magnetic_order": "none"}, "notes_on_the_results": {"notes": ["The bands are r²SCAN's, corrected by a fit to HSE06's own levels at 33 k-points. Near the edges the fit misses a point that is left out of it by about 3 meV, on average.", "The bands have a gap of 1.75 eV, against a gap of 1.24 eV in r²SCAN with spin–orbit coupling.", "The sums count the calculated bands' states within 1.2 eV of the band edges, with BoltzTraP2's limit on the Fermi function's argument (fd._FD_XMAX) set to 60. For the second set, our script finds the mean squared velocity at each energy in bins of 0.005 meV, on up to eight randomly shifted k-meshes.", "BoltzTraP2 interpolated the bands from 333 k-points that symmetry leaves distinct, and misses further points near the edges by about 6 meV. The crystal's lattice planes lie up to 16.8 Å apart, so each k-point near a band edge was put on a line of 16 across the zone, at right angles to those planes. As a check, the sums were repeated with lines of half as many, and with a Fourier series that is smoother from one line to the next, each time with other random shifts. That changes the given tables of Seebeck coefficients and conductivities by 5% or less, with a coefficient's size taken as at least 86 μV/K and at most 500. Any that it changes by over 5%, or doesn't give, is null, as is an axis's coefficient wherever its conductivity is. So is any mass or power factor that rests on one, or itself changes by over 10%, or whose best doping isn't settled.", "The undoped values hang on the gap, and the coefficient above all on the assumption that electrons and holes have the same relaxation time. At 900 K they hold only for a perfect crystal, since a real one's defects can outnumber so few carriers. At 300 and 600 K so few carriers cross the gap that they aren't given."]}, "run_times": {"this_property": ["r²SCAN single point (24 atoms, 25 k-points): 26 s on 4 vCPUs (AMD EPYC).", "r²SCAN single point (24 atoms, 72 k-points): 22 s on 16 vCPUs (AMD EPYC).", "r²SCAN single point with band energies, 2 runs (24 atoms, 25 k-points): 26 s (bands at 13 k-points) and 31 s (bands at 32 k-points) on 16 vCPUs (AMD EPYC).", "r²SCAN+SOC single point with band energies, 7 runs (24 atoms, 25 k-points): from 45 s (bands at 3 k-points) to 3.2 min (bands at 27 k-points) on 16 vCPUs (Intel Xeon), summing to 13 min.", "Gaussian-process model of a hybrid's correction to the bands, 3 runs: 1 s each on 4 vCPUs (Intel Xeon), summing to 3 s.", "HSE06+SOC single point with band energies, 5 runs (24 atoms, 9 k-points, bands at 6 k-points, light settings): 8.3 to 12 min each on 32 vCPUs (Intel Xeon), summing to 50 min.", "r²SCAN+SOC single point with band energies, 6 runs (24 atoms, 25 k-points): from 2.4 min (bands at 40 k-points) to 5.2 min (bands at 41 k-points) on 16 vCPUs (Intel Xeon), summing to 25 min.", "BoltzTraP2, band interpolation and Boltzmann transport, 3 runs (24 atoms, 28 bands): from 23 s to 27 s (both of those: 333 irreducible k-points) on 4 vCPUs (AMD EPYC), summing to 74 s.", "Together these used 38 vCPU-hours."]}}